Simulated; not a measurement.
{"formula": "Na2VO(P2O7)", "space_group": "P2_1/c", "property": "surface energy and band edges", "of": {"face": "(1 1 0)", "termination": "O, with O at 0.10 Å and O at 0.38 Å beneath it as cut"}, "method": {"name": "r²SCAN+U (U = 1 eV on V) on a slab, with HSE06 for the band edges that are marked so", "program": "dft", "known_error": "Magnets with a gap are untested, and on ten faces of other crystals ionisation energies were on average 0.8 eV too low in r²SCAN and 0.4 eV off in HSE06, and up to 1.7 and 1.1 too low. No slab in those tests had a U."}, "notes": ["The slab was started in the crystal's magnetic order, and no other was tried at the face.", "The band edges are the crystal's own, and leave out the face's states in the gap.", "The moments are sizes, for each element's outermost atoms, however deep those lie. Each is within a sphere whose radius is about 0.4 of its atom's shortest bond, so a change in that bond at the face changes the value by that alone.", "The cut breaks 4.1 Na–O (2.32 to 2.98 Å), 4.1 V–O (1.62 to 2.00 Å) and 2.1 P–O (1.51 Å) bonds per nm², for the two new faces together.", "The slab is bare and stoichiometric. A learned potential (PET-OMat) chose its cut and starting positions, from which r²SCAN+U relaxed it, with its middle held. A reconstruction may have been missed.", "The remaining notes are on the crystal's structure and ground state.", "r²SCAN+U can choose the wrong magnetic order, or give one to a crystal that really has none.", "A U can give moments to a compound with one d electron that really has none, as it does the metal SrVO₃, and VO₂, whose ions really pair."], "caution": "Some of these results are doubtful; see the notes after them.", "values": {"surface_energy_J_per_m2": 0.63, "ionisation_energy_eV": 7.2, "electron_affinity_eV": 4.85, "ionisation_energy_hse06_eV": 8.29, "electron_affinity_hse06_eV": 4.25, "gap_at_face_eV": 1.16, "filled_surface_states_above_valence_top_eV": 0.9, "empty_surface_states_below_conduction_bottom_eV": 0.29, "tensile_surface_stress_averaged_over_directions_N_per_m": 0.1, "outer_atoms_move_out_from_slab_middle_A": {"O": 0.68}, "moment_within_spheres_of_topmost_atoms_μB": {"V": 0.71}, "their_moment_within_spheres_in_the_crystal_μB": {"V": 0.74}}, "structure": {"cell": {"a": 7.694, "b": 13.344, "c": 6.284, "beta": 99.56}, "sites": [["Na", "4e", 0.03, 0.1306, 0.4401], ["Na", "4e", 0.4342, 0.2123, 0.34], ["V", "4e", 0.2719, 0.5753, 0.7336], ["P", "4e", 0.1404, 0.1344, 0.9609], ["P", "4e", 0.328, 0.5187, 0.252], ["O", "4e", 0.0332, 0.6393, 0.6977], ["O", "4e", 0.1351, 0.0626, 0.1463], ["O", "4e", 0.2132, 0.2359, 0.0298], ["O", "4e", 0.2159, 0.5339, 0.0294], ["O", "4e", 0.27, 0.5907, 0.4145], ["O", "4e", 0.2854, 0.0924, 0.8205], ["O", "4e", 0.3912, 0.6717, 0.8184], ["O", "4e", 0.4766, 0.0246, 0.2555]], "relaxed_in": "r²SCAN+U (U = 1 eV on V)", "starting_structure": "a calculated one from the Materials Project", "slab": {"atoms": 156, "thickness_A": 19.8, "surface_cell": {"a": 6.28, "b": 15.4, "gamma": 94.8}}}, "ground_state": {"method": "r²SCAN+U", "program": "dft", "energy_above_hull_meV_per_atom": 9, "magnetic_order": "ferrimagnetic", "kind_of_order_is_decided_in_this_method": false}, "notes_on_the_results": {"notes": ["Relaxing forms new P–O bonds of 1.46 Å in place of severed ones.", "It moves O atoms by up to 2.7 Å, so the values are of a face that has rearranged, and may no longer end as it was cut.", "In HSE06 the crystal and the slab may have their open shells in different states, so its band edges are less sure.", "In the slab's middle, the orbitals that have a U started from the crystal's own filling. Near its faces they went on from a thinner slab's, which had started from that too. The free atoms were slightly shaken. Some or all of the outer V ions ended in another filling than the crystal's. The outer ions' other fillings weren't searched, and one may lie lower.", "Another cut of this face gives 0.63 J/m².", "The remaining notes are on the crystal's structure and ground state.", "Learned potentials relaxed some other structures of this formula and put them higher, and DFT didn't calculate them, so one may still be lower.", "The magnetic order is undecided, since the lowest states are too close to rank with confidence.", "The gap depends on the order: in r²SCAN+U and on the same k-points, another state, with opposed spins and no net moment, has a gap that is 0.17 eV wider."]}, "run_times": {"this_property": ["The learned potential PET-OMat, first guess at the structure, which DFT may not use (52 atoms): 15 s on 4 vCPUs (Intel Xeon).", "The learned potential PET-OMat, screening and relaxations of candidate slabs, 6 runs: from 9 s (at most 96 atoms) to 24 min (at most 200 atoms, 11 faces) on 16 vCPUs, summing to 38 min.", "r²SCAN+U relaxation in a fixed cell, 13 runs (spin-polarised): from 53 s (52 atoms, 9 k-points, cell with vacuum, 8 steps) to 12 min (104 atoms, 6 k-points, cell with vacuum, 9 steps) on 16 vCPUs, summing to 53 min.", "r²SCAN+U single point, 18 runs (spin-polarised): from 13 s (52 atoms, 4 k-points, cell with vacuum) to 12 min (156 atoms, 8 k-points, cell with vacuum) on 16 vCPUs, summing to 39 min.", "r²SCAN+U single point with band energies, 6 runs (spin-polarised): from 34 s (52 atoms, 12 k-points, bands at 1 k-point) to 12 min (156 atoms, 8 k-points, bands at 17 k-points, cell with vacuum) on 16 vCPUs, summing to 33 min.", "HSE06 single point with band energies (52 atoms, 12 k-points, bands at 2 k-points, spin-polarised): 1.7 min on 32 vCPUs (Intel Xeon).", "HSE06 single point, 2 runs (52 atoms, 4 k-points, spin-polarised, cell with vacuum): 18 to 41 min each on 16 vCPUs.", "HSE06 single point, 3 runs (104 atoms, 2 k-points, spin-polarised, cell with vacuum): 41 to 53 min each on 32 vCPUs (Intel Xeon), summing to 2.4 h.", "Together these used 137 vCPU-hours.", "These runs were for 5 cuts of its faces together."]}}